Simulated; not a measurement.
{"material": "Pnma Co₂Si(001) on Fm-3m Rh(111)", "family": "joints between two conductors", "design": {"substrate": "Rh", "film": "Co2Si", "fit": 1}, "method": "One abrupt interface between two stoichiometric slabs in vacuum, at 0 K, with the film strained to the substrate. Indices are on the axes of each space group's standard setting. Each crystal was relaxed beforehand in r²SCAN+rVV10 in VASP. The learned potential PET-MAD ranked its faces and endings, and with D3 chose the arrangement, and but for magnetic metals and some other magnets set the film's thinning and inner displacements and each slab's far face, which DFT holds as they are. r²SCAN+rVV10 in our DFT code (PAW, 480 eV, dipole correction) relaxed up to 6 Å on each side of the interface, and the same atoms of each slab alone, for up to three pairs of endings. The values are those of the pair with the highest work of separation less the cost of its two cuts, which is the potential's less what the bare slabs gain in DFT.", "check_against_measurements": {"summary": "The works were compared with published values for 30 pairs. The 6 pairs of solid elements, whose values rest on estimated surface energies, were 0.27 J/m² off (root mean square), but the 24 of a metal on a carbide, nitride or boride, mostly measured as liquid drops and then raised by 28% (the median by which the solid metals' calculated surface energies exceed their liquids' measured surface tensions), were 1.3 J/m² too high on average, and their differences hardly beat predicting none (1.15 against 1.26 J/m²). The work functions of 41 faces, nearly all of elements, were 0.31 eV off, and 0.11 eV too low on average. Works between other compounds, and the distance, are unchecked. About a fifth of the library was added after this comparison: most of its magnets, ordered alloys and semimetals, every crystal of over 24 atoms, and those with Pr, Nd or a noble gas.", "properties": {"work of separation": {"bar": "missed, with an error in a change of 1.18 J/m², against a bar of 0.45 and 1.44 for predicting no change", "least_change_taken_as_resolved": "1.45 J/m²"}, "contact potential": {"bar": "missed, with an error in a change of 0.41 eV, against a bar of 0.30 and 0.82 for predicting no change", "least_change_taken_as_resolved": "0.45 eV"}}}, "warnings": ["Co₂Si is taken to have no magnetic order, and so has no spin here, whether or not r²SCAN would give it a moment.", "Nothing tests how far the two crystals would react in time, or whether this interface could be grown. Other faces, endings or oxygen contents can give very different values."], "substrate": {"formula": "Rh", "space_group": "Fm-3m", "lattice_lengths_A": [3.795, 3.795, 3.795], "face": "(111)", "cells_in_the_ending": 1, "outer_planes_before_relaxing": "Rh, Rh at 2.2 Å", "bare_work_function_eV": 5.22}, "film": {"formula": "Co2Si", "space_group": "Pnma", "lattice_lengths_A": [4.798, 3.659, 6.982], "face": "(001)", "cells_in_the_ending": 1, "outer_planes_before_relaxing": "CoSi, Co at 1.1 Å, Co at 1.5 Å, CoSi at 2.4 Å", "on_the_relaxed_bare_face": "each element's outermost atom lies at a depth of 0.0 Å for Co and 0.2 Å for Si", "note": "The lattice lengths are the unstrained crystal's, and the bare levels the strained film's.", "bare_work_function_eV": 4.73}, "fit": "3 cells of Co₂Si(001) on 8 of Rh(111), with [100] along [1-21], in 49.9 Å² and 120 atoms; the film is strained by −2.2% and −3.1% in the plane and +2.4% along its normal", "values": {"work_of_separation_J_per_m2": 4.64, "shortest_distance_across_A": 2.35, "contact_potential_eV": -0.5}, "standard_errors": {}, "definitions": {"work_of_separation_J_per_m2": "The energy to part the interface into two relaxed slabs, with the film still strained.", "shortest_distance_across_A": "The shortest distance between an atom of the substrate and one of the film.", "contact_potential_eV": "The film's work function less the substrate's, on the bare faces that join."}, "search": ["the learned potential PET-MAD, with D3's dispersion, relaxed 32 placings, and has a work of separation of 4.83 J/m² for this one", "Co₂Si ends, before relaxing and in one cell of its face, in CoSi, Co at 1.1 Å, Co at 1.5 Å, CoSi at 2.4 Å"], "other_endings": [], "bonding": "shortest distance across 2.35 Å (Co–Rh, the film's atom first); contacts within 1.17 times their covalent radii and 0.7 Å of both atoms' shortest: Co–Rh 28.1 per nm² at 2.35–3.04 Å, Si–Rh 18.0 per nm² at 2.39–2.73 Å", "structure": {"cell_A": [[0.0, 4.647, 0.0], [-10.732, 0.0, 0.0], [0.0, 0.0, 40.32]], "symbols": "Rh Rh Rh Rh Rh Rh Rh Rh Rh Rh Rh Rh Rh Rh Rh Rh Rh Rh Rh Rh Rh Rh Rh Rh Rh Rh Rh Rh Rh Rh Rh Rh Rh Rh Rh Rh Rh Rh Rh Rh Rh Rh Rh Rh Rh Rh Rh Rh Co Si Co Co Si Co Co Si Co Co Si Co Co Si Co Co Si Co Co Si Co Co Si Co Co Si Co Co Si Co Co Si Co Co Si Co Co Si Co Co Si Co Co Si Co Co Si Co Co Si Co Co Si Co Co Si Co Co Si Co Co Si Co Co Si Co Co Si Co Co Si Co", "substrate_atoms": 48, "positions_from_the_learned_potential_A": [[-6.71, 0.77, 7.32], [-8.05, 1.55, 9.46], [-8.04, 0.0, 11.62], [-6.7, 0.78, 13.81], [-8.03, 1.54, 15.96], [-8.01, 4.62, 18.36], [-8.05, 3.1, 7.32], [-9.39, 3.87, 9.46], [-9.38, 2.33, 11.62], [-8.05, 3.12, 13.83], [-9.38, 3.92, 16.03], [-9.38, 2.29, 18.06], [-4.02, 0.77, 7.32], [-5.37, 1.55, 9.46], [-5.36, 0.0, 11.62], [-4.02, 0.79, 13.84], [-5.35, 1.58, 15.99], [-5.33, 4.57, 18.11], [-5.36, 3.1, 7.32], [-6.71, 3.87, 9.46], [-6.7, 2.33, 11.62], [-5.36, 3.11, 13.8], [-6.71, 3.89, 16.0], [-6.72, 2.28, 18.14], [-1.34, 0.77, 7.32], [-2.68, 1.55, 9.46], [-2.68, 0.0, 11.62], [-1.34, 0.79, 13.81], [-2.69, 1.58, 16.0], [-2.71, 4.57, 18.12], [-2.68, 3.1, 7.32], [-4.02, 3.87, 9.46], [-4.02, 2.33, 11.62], [-2.67, 3.11, 13.81], [-4.02, 3.86, 15.97], [-4.01, 2.24, 18.53], [-9.39, 0.77, 7.32], [-10.73, 1.55, 9.46], [-10.73, 0.0, 11.62], [-9.38, 0.79, 13.8], [-10.73, 1.54, 15.96], [-0.02, 4.62, 18.38], [-10.73, 3.1, 7.32], [-1.34, 3.87, 9.46], [-1.34, 2.33, 11.62], [-10.72, 3.12, 13.83], [-1.33, 3.9, 16.0], [-1.3, 2.29, 18.12], [-3.98, 3.0, 33.0], [-3.98, 0.73, 32.84], [-5.77, 4.18, 32.02], [-5.77, 1.84, 31.69], [-3.98, 2.92, 30.77], [-3.98, 0.55, 30.48], [-5.77, 3.6, 29.63], [-5.77, 1.19, 29.31], [-3.98, 2.26, 28.49], [-3.98, 4.59, 28.08], [-5.77, 3.5, 27.3], [-5.77, 1.26, 26.98], [-3.98, 2.87, 26.07], [-3.98, 0.64, 25.76], [-5.77, 4.19, 24.96], [-5.76, 1.88, 24.57], [-3.98, 2.94, 23.72], [-3.98, 0.53, 23.42], [-5.76, 3.6, 22.51], [-5.77, 1.23, 22.33], [-3.98, 2.27, 21.34], [-3.98, 4.59, 20.97], [-5.8, 3.42, 20.15], [-5.8, 1.17, 20.1], [-7.56, 3.0, 33.0], [-7.56, 0.73, 32.84], [-9.35, 4.18, 32.02], [-9.35, 1.84, 31.69], [-7.56, 2.92, 30.77], [-7.56, 0.55, 30.48], [-9.35, 3.6, 29.63], [-9.35, 1.19, 29.31], [-7.56, 2.26, 28.49], [-7.56, 4.59, 28.08], [-9.35, 3.5, 27.3], [-9.35, 1.26, 26.98], [-7.56, 2.87, 26.07], [-7.56, 0.64, 25.76], [-9.35, 4.2, 24.96], [-9.35, 1.88, 24.58], [-7.55, 2.94, 23.72], [-7.55, 0.52, 23.44], [-9.35, 3.61, 22.54], [-9.35, 1.24, 22.37], [-7.57, 2.28, 21.4], [-7.57, 4.59, 21.03], [-9.35, 3.43, 20.16], [-9.35, 1.14, 20.13], [-0.4, 3.0, 33.0], [-0.41, 0.73, 32.84], [-2.19, 4.18, 32.02], [-2.19, 1.84, 31.69], [-0.4, 2.92, 30.77], [-0.4, 0.55, 30.48], [-2.19, 3.6, 29.63], [-2.19, 1.19, 29.31], [-0.4, 2.26, 28.49], [-0.4, 4.59, 28.08], [-2.19, 3.5, 27.3], [-2.19, 1.26, 26.98], [-0.4, 2.87, 26.07], [-0.4, 0.64, 25.76], [-2.19, 4.19, 24.96], [-2.2, 1.88, 24.57], [-0.41, 2.94, 23.72], [-0.41, 0.53, 23.44], [-2.2, 3.6, 22.51], [-2.2, 1.23, 22.33], [-0.4, 2.28, 21.41], [-0.4, 4.59, 21.04], [-2.15, 3.42, 20.15], [-2.16, 1.18, 20.09]], "relaxed_positions_A": [[-6.71, 0.77, 7.32], [-8.05, 1.55, 9.46], [-8.04, 0.0, 11.62], [-6.7, 0.78, 13.81], [-8.04, 1.54, 15.97], [-8.01, 4.63, 18.39], [-8.05, 3.1, 7.32], [-9.39, 3.87, 9.46], [-9.38, 2.33, 11.62], [-8.05, 3.11, 13.82], [-9.38, 3.91, 16.03], [-9.38, 2.3, 18.08], [-4.02, 0.77, 7.32], [-5.37, 1.55, 9.46], [-5.36, 0.0, 11.62], [-4.02, 0.78, 13.83], [-5.35, 1.57, 15.98], [-5.33, 4.59, 18.11], [-5.36, 3.1, 7.32], [-6.71, 3.87, 9.46], [-6.7, 2.33, 11.62], [-5.36, 3.1, 13.8], [-6.71, 3.88, 15.99], [-6.71, 2.29, 18.13], [-1.34, 0.77, 7.32], [-2.68, 1.55, 9.46], [-2.68, 0.0, 11.62], [-1.34, 0.78, 13.81], [-2.69, 1.57, 15.98], [-2.7, 4.59, 18.11], [-2.68, 3.1, 7.32], [-4.02, 3.87, 9.46], [-4.02, 2.33, 11.62], [-2.67, 3.1, 13.8], [-4.02, 3.85, 15.97], [-4.01, 2.27, 18.53], [-9.39, 0.77, 7.32], [-10.73, 1.55, 9.46], [-10.73, 0.0, 11.62], [-9.38, 0.79, 13.8], [-10.73, 1.54, 15.97], [-0.03, 4.64, 18.41], [-10.73, 3.1, 7.32], [-1.34, 3.87, 9.46], [-1.34, 2.33, 11.62], [-10.72, 3.11, 13.82], [-1.33, 3.89, 15.99], [-1.32, 2.3, 18.11], [-3.99, 2.98, 33.08], [-3.99, 0.71, 32.92], [-5.78, 4.16, 32.1], [-5.78, 1.82, 31.76], [-3.99, 2.89, 30.85], [-3.99, 0.52, 30.56], [-5.77, 3.58, 29.7], [-5.77, 1.17, 29.39], [-3.98, 2.24, 28.57], [-3.98, 4.57, 28.16], [-5.77, 3.48, 27.37], [-5.77, 1.24, 27.06], [-3.98, 2.85, 26.15], [-3.98, 0.62, 25.83], [-5.77, 4.16, 25.02], [-5.77, 1.84, 24.62], [-3.99, 2.92, 23.77], [-3.99, 0.51, 23.48], [-5.76, 3.59, 22.55], [-5.77, 1.22, 22.35], [-3.98, 2.28, 21.36], [-3.98, 4.59, 21.02], [-5.82, 3.42, 20.15], [-5.8, 1.17, 20.11], [-7.56, 2.98, 33.08], [-7.57, 0.71, 32.92], [-9.35, 4.16, 32.1], [-9.35, 1.82, 31.76], [-7.56, 2.89, 30.85], [-7.56, 0.52, 30.56], [-9.35, 3.58, 29.7], [-9.35, 1.17, 29.39], [-7.56, 2.24, 28.57], [-7.56, 4.57, 28.16], [-9.35, 3.48, 27.37], [-9.35, 1.24, 27.06], [-7.56, 2.85, 26.15], [-7.56, 0.62, 25.83], [-9.35, 4.16, 25.02], [-9.35, 1.84, 24.63], [-7.56, 2.93, 23.78], [-7.55, 0.51, 23.5], [-9.35, 3.6, 22.58], [-9.35, 1.23, 22.39], [-7.57, 2.3, 21.44], [-7.58, 4.6, 21.08], [-9.35, 3.45, 20.18], [-9.36, 1.17, 20.15], [-0.41, 2.98, 33.08], [-0.41, 0.71, 32.92], [-2.2, 4.16, 32.1], [-2.2, 1.82, 31.76], [-0.41, 2.89, 30.85], [-0.41, 0.52, 30.56], [-2.2, 3.58, 29.7], [-2.2, 1.17, 29.39], [-0.41, 2.24, 28.57], [-0.41, 4.57, 28.16], [-2.2, 3.48, 27.37], [-2.2, 1.24, 27.06], [-0.41, 2.85, 26.15], [-0.41, 0.62, 25.83], [-2.2, 4.16, 25.02], [-2.2, 1.84, 24.62], [-0.41, 2.93, 23.78], [-0.42, 0.51, 23.51], [-2.21, 3.59, 22.55], [-2.2, 1.21, 22.35], [-0.4, 2.3, 21.44], [-0.4, 4.6, 21.09], [-2.15, 3.43, 20.15], [-2.17, 1.18, 20.1]], "largest_force_eV_per_A": 0.016}, "notes_on_the_results": {"warnings": ["Co₂Si relaxed to a volume 6% under that of the measured structure from which it started."]}, "run_times": ["structure search with the learned potential PET-MAD and D3 (120 atoms): 154 s on 16 vCPUs (AMD EPYC).", "r²SCAN+rVV10 relaxation of a slab in our DFT code, 3 runs (48 to 120 atoms): 31 to 329 s each on 16 vCPUs (AMD EPYC, Intel Xeon).", "r²SCAN+rVV10 single point of a slab in our DFT code, 3 runs (48 to 120 atoms): 93 to 457 s each on 16 vCPUs (AMD EPYC)."]}